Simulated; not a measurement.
{"formula": "CaAl12O19", "space_group": "P6_3mc", "property": "surface energy and band edges", "of": {"face": "(0 0 0 1)", "terminations": ["Ca, with 3 O at 0.11 Å beneath it as cut", "Al, with 4 O at 0.93 Å, 3 Al at 1.80 Å, 4 O at 3.05 Å, Al at 3.58 Å, Al at 4.19 Å, Al at 4.81 Å, 4 O at 5.36 Å, 3 Al at 6.58 Å, 4 O at 7.46 Å, Al at 8.37 Å and Al at 9.47 Å beneath it as cut"]}, "method": {"name": "r²SCAN on a slab", "program": "dft"}, "notes": ["The slab's two sides differ, so its energy and stress are their means, and any pair of numbers is in the order of the terminations.", "The slab is bare and stoichiometric. A learned potential (PET-OMat) chose its cut.", "The remaining notes are on the crystal's structure and ground state.", "The gap in r²SCAN is typically 20 to 30% too narrow, by our tests."], "caution": "Some of these results are doubtful; see the notes after them.", "values": {"mean_surface_energy_J_per_m2": null, "ionisation_energy_eV": null, "electron_affinity_eV": null}, "structure": {"cell": {"a": 5.557, "c": 21.905}, "sites": [["Ca", "2b", "1/3", "2/3", 0.0007], ["Al", "2a", 0, 0, 0.0143], ["Al", "2a", 0, 0, 0.2553], ["Al", "2b", "1/3", "2/3", 0.2832], ["Al", "2b", "1/3", "2/3", 0.4466], ["Al", "2b", "1/3", "2/3", 0.5644], ["Al", "2b", "1/3", "2/3", 0.7271], ["Al", "6c", 0.1677, 0.8323, 0.8645], ["Al", "6c", 0.1693, 0.8307, 0.1463], ["O", "2a", 0, 0, 0.1048], ["O", "2a", 0, 0, 0.4027], ["O", "2b", "1/3", "2/3", 0.2005], ["O", "2b", "1/3", "2/3", 0.8097], ["O", "6c", 0.1547, 0.8453, 0.7026], ["O", "6c", 0.1556, 0.8444, 0.3067], ["O", "6c", 0.1811, 0.8189, 0.5059], ["O", "6c", 0.4965, 0.5035, 0.9047], ["O", "6c", 0.497, 0.503, 0.1064]], "relaxed_in": "r²SCAN", "starting_structure": "a calculated one from the Alexandria database", "slab": {"atoms": 128, "thickness_A": 43.8, "surface_cell": {"a": 5.56, "b": 5.56, "gamma": 120.0}}}, "ground_state": {"method": "r²SCAN", "program": "dft", "energy_above_hull_meV_per_atom": 2, "magnetic_order": "none"}, "notes_on_the_results": {"notes": ["As cut, the slab has an electric field inside, from a polar cut or from charge that passes between its sides, and it wasn't relaxed. Another termination of this face needn't have one. Such a field tilts a slab's levels, and makes its energy depend on its thickness. So its figures are unreliable, and none is given as a value.", "The cut breaks 11.2 Al–O (1.96 Å) and 11.2 Ca–O (2.62 Å) bonds per nm², besides 3.7 Al–O (2.44 Å) contacts, for the two new faces together."], "on_the_method": {"known_error": "None applies, since it gives no value."}}, "run_times": {"this_property": ["The learned potential PET-OMat, first guess at the structure, which DFT may not use (64 atoms): 11 s on 4 vCPUs (Intel Xeon).", "The learned potential PET-OMat, screening and relaxations of candidate slabs, 8 runs: from 10 s (at most 128 atoms) to 15 min (at most 200 atoms, 4 faces) on 16 vCPUs, summing to 49 min.", "r²SCAN single point, 14 runs: from 18 s (64 atoms, 300 k-points) to 13 min (320 atoms, 30 k-points, cell with vacuum) on 16 vCPUs, summing to 52 min.", "r²SCAN single point, 4 runs (64 atoms): from 57 s (20 k-points) to 2.0 min (24 k-points) on 4 vCPUs (Intel Xeon), summing to 5.2 min.", "r²SCAN single point, 2 runs (320 atoms, 30 k-points, cell with vacuum): 21 to 30 min each on 32 vCPUs (Intel Xeon).", "r²SCAN relaxation in a fixed cell, 2 runs (3 k-points, cell with vacuum, 8 steps): 98 s (320 atoms) and 2.2 min (192 atoms) on 16 vCPUs.", "r²SCAN single point with band energies (320 atoms, 4 k-points, bands at 14 k-points, cell with vacuum): 12 min on 16 vCPUs (Intel Xeon).", "r²SCAN single point with band energies (64 atoms, 16 k-points, bands at 1 k-point): 39 s on 4 vCPUs (Intel Xeon).", "HSE06 single point, 2 runs: 55 s (64 atoms, 16 k-points) and 3.6 min (192 atoms, 3 k-points, cell with vacuum) on 16 vCPUs.", "Together these used 60 vCPU-hours.", "These runs were for 6 cuts of its faces together."]}}